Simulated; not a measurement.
{"formula": "MgV2O6", "space_group": "P2_1", "property": "relaxed structure and formation energy", "method": {"name": "r²SCAN", "program": "dft", "known_error": "On oxides and halides in our tests, it missed measured formation enthalpies by 0.07 eV per atom and volumes by 1% on average. Its competing phases and elements may have used any of our builds. Put on one zero, their energies agreed within 0.13 meV per atom in nine of ten, but about one magnetic run in fifty ended in another state."}, "notes": ["The hull is built from a list of measured and predicted phases of these elements, in the same method. Most of those were relaxed by a learned potential and then loosely by DFT, which in a few left the potential's cell as it was.", "In our tests the cohesive energies of 22 transition metals missed by 0.4 eV per atom on average, and a compound carries its elements' errors in proportion.", "A label such as V1 counts that element's sites, in the structure's order.", "The formation energy is relative to hcp Mg, bcc V and O₂ molecules.", "The gap in r²SCAN is typically 20 to 30% too narrow, by our tests."], "caution": "Some of these results are doubtful; see the notes after them.", "structure": {"cell": {"a": 5.174, "b": 4.74, "c": 8.212, "beta": 90.34}, "sites": [["Mg", "2a", 0.2333, 0, 0.2476], ["V", "2a", 0.2543, 0.6268, 0.9421], ["V", "2a", 0.2533, 0.5371, 0.4819], ["O", "2a", -0.003, 0.356, 0.5707], ["O", "2a", 0.0032, 0.3756, 0.939], ["O", "2a", 0.245, 0.7455, 0.7589], ["O", "2a", 0.2532, 0.4152, 0.2949], ["O", "2a", 0.4742, 0.8943, 0.0649], ["O", "2a", 0.4791, 0.8715, 0.4296]], "relaxed_in": "r²SCAN", "before_relaxation": {"source": "a calculated one from the Materials Project", "space_group": "P2_1", "cell": {"a": 5.217, "b": 4.873, "c": 7.976, "beta": 90.06}, "sites": [["Mg", "2a", 0.1891, 0, 0.2484], ["V", "2a", 0.2614, 0.577, 0.951], ["V", "2a", 0.2627, 0.5229, 0.4798], ["O", "2a", 0.0199, 0.3036, 0.5655], ["O", "2a", 0.0339, 0.3061, 0.9482], ["O", "2a", 0.2237, 0.6889, 0.7545], ["O", "2a", 0.2696, 0.4082, 0.2784], ["O", "2a", 0.4432, 0.8798, 0.0652], ["O", "2a", 0.4515, 0.8719, 0.4337]]}}, "values": {"formation_energy_eV_per_atom": -2.565, "energy_above_hull_meV_per_atom": 111, "cohesive_energy_eV_per_atom": 5.69, "band_gap_eV": 1.71, "gap_is_direct": true, "least_direct_gap_eV": 1.71, "density_g_per_cm3": 3.66, "volume_Å3_per_atom": 11.19, "magnetic_order": "none", "dimensions_of_bonding": 3, "is_polar": true, "nearest_neighbours_Å": {"V–O": 1.61, "Mg–O": 2.01}, "neighbours": {"Mg": "5 O at 2.01 to 2.05 Å [distorted MgO₅ square pyramid; 2 more O at 2.73 to 2.80 Å]", "V1": "5 O at 1.61 to 2.03 Å [VO₅ square pyramid]", "V2": "5 O (3 at 1.64 to 1.75 and 2 at 2.02 to 2.04 Å) [VO₅ square pyramid; 1 more O at 2.48 Å]", "O1, O2 and O6": "2 V (1 at 1.74 to 1.76 and 1 at 2.02 to 2.04 Å) and 1 Mg at 2.03 to 2.05 Å", "O3": "1 V at 1.61 Å", "O4": "1 V at 1.64 Å and 1 Mg at 2.01 Å", "O5": "2 V at 1.79 and 1.98 Å and 1 Mg at 2.02 Å"}, "shortest_distances_of_other_pairs_Å": {"Mg–V": 2.92, "V–V": 3.49}, "lowest_mixture_of_other_formulas": [{"formula": "Mg2V2O7", "space_group": "P2_1/c", "share_of_atoms": 0.611, "formation_energy_eV_per_atom": -2.782, "structure_is_from": "the Materials Project"}, {"formula": "V2O5", "space_group": "P4/n", "share_of_atoms": 0.389, "formation_energy_eV_per_atom": -2.478, "structure_is_from": "our own calculations"}], "energy_above_that_mixture_meV_per_atom": 99}, "measured": ["Measured on Mg(VO3)2 (C2/m): formation enthalpy -526.19 kcal/mol (298 K).", "Measured on MgV2O6 (C2/m): formation enthalpy -2200 kJ/mol (298 K, Kubaschewski's thermochemical tables).", "Measured on MgV2O6 (C2/m): formation enthalpy -2208.3 kJ/mol (298 K).", "Measured on MgV2O6 (C2/m): volume 11.28 Å³/atom (diffraction)."], "notes_on_the_results": {"notes": ["DFT reaches this structure both by itself and after a learned potential has taken the relaxation's first steps. No distortion of lower symmetry was looked for, except any that an order of spins or orbitals brings, so the crystal may be unstable against one.", "Through its 5 O, Mg shares edges with 2 V, and corners with 5 V. Through its 5 O, V1 shares an edge with 1 Mg, and corners with 2 Mg and 4 V (V–O–V 146 to 150°). Through its 5 O, V2 shares an edge with 1 Mg, and corners with 3 Mg and 4 V (V–O–V 136 to 140°).", "The crystal lies 111 meV per atom above another structure of this formula, one built by analogy with a form of NiV₂O₆, in space group C2/c. That structure has a formation energy of −2.676 eV per atom and 13.5 Å³ per atom, and is listed with 18 atoms in its primitive cell. On its own mesh of k-points, that structure's gap is 3.2 eV in r²SCAN.", "The V₂O₅ in the mixture lies 12 meV per atom below a measured form, which is in space group Pmmn (COD 2020756).", "Another structure of this formula, a measured one (COD 1522587) in space group C2/m, lies 98 meV per atom below the crystal.", "No moments survive from a start with parallel spins.", "The band gap is direct, at the zone-boundary point k = (0, 0, 0.5). The valence bands are as high at Γ, to within 0.01 eV. Here k is in the reciprocal axes of the conventional cell."]}, "run_times": {"relaxation_and_ground_state": ["The learned potential PET-OMat, first guess at the structure, which DFT may not use (18 atoms): 10 s on 4 vCPUs (AMD EPYC).", "r²SCAN single point, 2 runs (18 atoms, 48 k-points, spin-polarised): 21 s each on 4 vCPUs (AMD EPYC).", "r²SCAN single point (18 atoms, 196 k-points): 14 s on 16 vCPUs (AMD EPYC).", "r²SCAN relaxation, 2 runs (18 atoms): 7 s (36 k-points, 6 steps) and 9 s (48 k-points, 8 steps) on 16 vCPUs (AMD EPYC).", "r²SCAN single point with band energies (18 atoms, 48 k-points, bands at 117 k-points): 11 s on 16 vCPUs (AMD EPYC).", "r²SCAN single point with band energies (18 atoms, 48 k-points, bands at 11 k-points): 12 s on 4 vCPUs (AMD EPYC).", "Together these used 15 vCPU-minutes."]}}